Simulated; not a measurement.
{"formula": "MoCrGaC", "space_group": "P6_3mc", "property": "optical response and colour of a metal", "method": {"name": "r²SCAN", "program": "dft", "known_error": "In our tests on 21 metals, its reflectance near 633 nm missed the measured one by 4 percentage points in the median, but by 19 to 28 in copper, TiN and AuAl₂, and in an earlier test by 38 in VN."}, "notes": ["The spectrum is that of independent particles, without local fields or spin–orbit coupling. The free electrons' damping isn't calculated, but taken as 0.1 eV. The transitions between bands are smeared by 0.1 eV, and their lifetimes, which would smooth peaks and dips, are left out.", "A reflectance is a flat surface's at normal incidence, and the colour is that of its mirror reflection in daylight. They and ε are means over polarisations. The film is free-standing and has that mean ε, and the sunlight is AM1.5G. The sphere is far smaller than the wavelength, and a value for a range is a mean over photon energy.", "These are the figures of the magnetic order that is given, and can change much with that order. The plasma energy and colour can be far off if the moments are false.", "The lowest plasmon is taken as the first energy at which ε₁ rises through zero with an ε₂ under 2, or under 5 if that zero is sharp. The strongest peak of energy loss can lie far higher. Over 8 eV ε₁ often grazes zero, so the plasmon can be many eV wide, and another zero could have counted. Its energy hasn't been tested against measurement.", "The remaining notes are on the crystal's structure and ground state.", "r²SCAN puts the magnetic metals Cr, Fe and Co too low in energy beside many of their compounds, so one that has been made can seem unstable, most of all where that element is among its competing phases.", "r²SCAN can give a metal moments that are too large, or that the real one lacks, and can choose the wrong order."], "structure": {"cell": {"a": 3.004, "c": 12.967}, "sites": [["Mo", "2b", "1/3", "2/3", 0], ["Cr", "2b", "1/3", "2/3", 0.3278], ["Ga", "2b", "1/3", "2/3", 0.6651], ["C", "2a", 0, 0, 0.4046]], "relaxed_in": "r²SCAN", "starting_structure": "a calculated one from the Open Quantum Materials Database"}, "values": {"unscreened_plasma_energy_of_free_electrons_eV": 2.56, "least_unscreened_plasma_energy_over_polarisations_eV": 1.07, "polarisation_of_plasmon_and_onset": "across c", "lowest_plasmon_eV": 19.93, "interband_onset_eV": null, "reflectance_percent": {"450 nm": 47, "550 nm": 49, "633 nm": 51, "650 nm": 52}, "permittivity_at_633_nm": {"ε1": 4.6, "ε2": 20}, "interband_ε2": {"0.5 eV": 22, "0.75 eV": 32, "1 eV": 48, "1.25 eV": 40, "1.5 eV": 28, "2 eV": 20, "3 eV": 17, "5 eV": 13}, "colour_CIELAB": {"L*": 75, "a*": 2, "b*": 2, "C*": 3}, "sunlight_absorbed_by_an_opaque_piece_percent": 45, "daylight_through_a_10_nm_film_percent": 24, "width_of_hyperbolic_range_eV": 0.0, "absorption_of_a_small_sphere_in_water_um2_per_um3": {"400 to 700 nm": 11, "700 to 1350 nm": 4.0}, "mean_interband_ε2_from_800_to_2500_nm": 36}, "ground_state": {"method": "r²SCAN", "program": "dft", "energy_above_hull_meV_per_atom": 3, "magnetic_order": "antiferromagnetic"}, "notes_on_the_results": {"notes": ["The free electrons' plasma energy is 2.56 eV (3.0 across c and 1.1 along c). The plasmon is given for light polarised across c, where the crystal conducts best. That polarisation's ε₁ first rises through zero at 0.39 eV, but with an ε₂ of 34 that is too damped to count as a plasmon. The lowest zero that is sharp, or has little loss, is the plasmon at 19.93 eV.", "Up to 8 eV, the mean ε₂ of the transitions between bands has local peaks of 48 at 1.0 eV and 14 at 5.2 eV. For light polarised across c, the ε₂ of the transitions between bands is already over 1 at 0.3 eV, the lowest energy that is looked at, so no onset is given. A clear window, in which it stays under 1 just above the plasmon, is looked for only where the plasmon lies under 5 eV.", "At 633 nm, depending on the polarisation, it reflects 54% across c and 46% along c, a contrast of 7 points by the unrounded values.", "The absorption of a small sphere of it in water has no strong, clear peak between 0.5 and 5 eV, but rises to 32 μm² per μm³ by 5 eV. The sphere's plasmon needs ε₁ near −3.5 and a small ε₂.", "From 5.23 eV to 5.82 eV, ε₁ is negative for one polarisation and positive for another, and that is the widest of several such stretches. But to count as hyperbolic it has to be larger in size than ε₂ in both, and no such range is 0.05 eV wide. Within that stretch it comes nearest at 5.36 eV, where ε is −1.6 + 13i across c and 1.9 + 16i along c."]}, "run_times": {"this_property": ["r²SCAN single point with independent-particle optics (8 atoms, 1,024 k-points, 99 bands, k·p interpolation between the k-points, spin-polarised): 81 s on 16 vCPUs (Intel Xeon)."]}}